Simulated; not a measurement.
{"formula": "MgCo4O8", "space_group": "R3m", "property": "altermagnetism and spin splitting", "method": {"name": "r²SCAN+U (U = 2.3 eV on Co)", "program": "dft", "known_error": "Its classing of a given order agreed with a second analysis for all 137 antiferromagnets in our tests, so it is as sure as the calculated order and structure."}, "notes": ["The remaining notes are on the crystal's structure and ground state.", "In our tests on oxides, the gap in r²SCAN with a U missed measured ones by 0.5 eV on average, and was about as often too wide as too narrow.", "r²SCAN+U can choose the wrong magnetic order, or give one to a crystal that really has none."], "caution": "The crystal's structure or ground state is in some doubt; see the notes after the results.", "values": {"is_altermagnet": false, "largest_spin_moment_within_a_sphere_μB": 2.45}, "structure": {"cell": {"a": 5.654, "c": 14.442}, "sites": [["Mg", "3a", 0, 0, 0], ["Co", "3a", 0, 0, 0.3773], ["Co", "9b", 0.1633, 0.8367, 0.8347], ["O", "3a", 0, 0, 0.2394], ["O", "3a", 0, 0, 0.7655], ["O", "9b", 0.1514, 0.8486, 0.0953], ["O", "9b", 0.1826, 0.8174, 0.568]], "relaxed_in": "r²SCAN+U (U = 2.3 eV on Co)", "starting_structure": "a calculated one from the Materials Project"}, "ground_state": {"method": "r²SCAN+U", "program": "dft", "energy_above_hull_meV_per_atom": 132, "magnetic_order": "antiferromagnetic"}, "notes_on_the_results": {"notes": ["In the calculated order, spins are parallel out to 2.88 Å, and opposed in all of the Co1–Co2 pairs at 3.35 Å and in none at 3.45 Å. An element's sites are numbered as they come in the structure. The real crystal's pattern can be another.", "It isn't an altermagnet, since a translation takes one spin's atoms to the other's, which makes the two spins' bands the same at every k-point. None of the orders that were searched is one.", "The remaining notes are on the crystal's structure and ground state.", "Another structure of this formula, one from the Materials Project in space group C2, lies 38 meV per atom below the crystal."]}}